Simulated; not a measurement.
{"material": "amorphous SiO₂/largely crystalline HfO₂ with an oxide layer of Yb", "family": "dipole layers between amorphous silica and largely crystalline hafnia", "design": {"dopant": "Yb", "codopant": null, "share": 50}, "added_cations_1e14_per_cm2": {"Yb": 7.26}, "method": "Learned potentials made this structure. NEP89 quenched the two films, and PET-MAD relaxed them, and then, with every mass set to 25 u, melted the middle of the stack at 5000 K, held it at 3200 K for 4.5 ps, cooled it to 1400 K in 9 ps and then to 100 K, and relaxed it. r²SCAN in VASP at 420 eV (PAW, Γ point, dipole correction) then relaxed it for up to 12 steps, towards 0.12 eV/Å. Atoms tagged 0 stayed where the potentials put them, and those tagged 2 moved as one body. A threshold shift is the vacuum step of a blank, which is the same stack with a layer of HfO₂, less this stack's. The learned potential is poor for open 4f shells, so it melted Lu in place of Yb, and only the DFT relaxation tells the two apart. There Yb is trivalent, with its 4f electrons held in the core, so their levels are left out of the gap. Our DFT code has no PAW file of Eu, Gd or Yb with 4f in the core, so VASP calculated these cells. The undoped ones are our DFT code's.", "check_against_measurements": "This method missed its check: for six elements, differences between mean shifts were 0.32 V off, where 0.25 was allowed and predicting no change gives 0.44. That supports a large change's direction, and not its size. The other quantities are unchecked. No measured shift was compared for Yb.", "limits": "There is no silicon channel, gate metal or fixed charge, and the layer was put at the interface by hand. The potentials have no explicit long-range electrostatics. PET-MAD's energies favour large dipoles more than r²SCAN's do, so it probably exaggerates differences between layers. The slab's free faces can set its gap. The melt's height is fixed by an assumed volume for each oxide, which the added thickness mostly repeats.", "note": "This is one small glass. Its step scatters from glass to glass by 0.6 to 1.2 V, depending on the layer, so only the mean of many is a prediction. A state's shares are of its weight inside VASP's PAW spheres, and another division would give other shares.", "zero_of_the_shifts": "The blank only adds HfO₂ to HfO₂, which should shift nothing, yet its vacuum step lies 0.26 ± 0.05 V from that of the stack with no layer, for an unknown cause. So the zero of these shifts is unsure by about that much, and those from the blank were mostly more negative than the measured ones.", "threshold_shift_of_all_cells_V": {"mean": -0.272, "standard_error": 0.088, "cells": 127, "mean_from_the_stack_with_no_layer": -0.004}, "r2SCAN": {"vacuum_step_hafnia_less_silica_eV": -1.647, "slab_gap_eV": 4.261, "highest_filled_state_shares": {"Si": 0.0, "O": 0.8, "Hf": 0.0, "Yb": 0.19}, "lowest_empty_state_shares": {"Si": 0.01, "O": 0.2, "Hf": 0.71, "Yb": 0.08}, "threshold_shift_V": 0.107, "largest_force_left_eV_per_angstrom": 0.573, "dopants": {"Yb": {"effective_coordination_number": 4.85, "oxygen_bond_angstrom": 2.174, "share_of_its_oxygens_on_Si": 0.61, "share_of_its_oxygens_on_Hf": 0.43}}, "Si_O_Si_bridges": 39, "oxygens_on_one_Si": 18, "O_O_bonds": 0}, "structure_from_the_learned_potentials": {"cell_angstrom": [10.5, 10.5, 30.0], "elements": "Si O Si O O O O Si Si Si O Si Si O O O O O Si O O O Si Si O O Si O O Si Si O Si O O O O O Si O O Si O O O O O Si Si O O O O Si Si O O O O O O Si Si O O O O Si O Si O O O Hf Hf O Hf Hf O Hf Hf O O O O O O O O O Hf Hf Hf O O O O O O O Hf Hf Hf Hf O O O O Hf O O O Hf O O Hf O O O O O Hf O O O O O Hf O O O O Hf O Hf Hf Hf Hf O O O O O Hf O O Yb Yb O O Yb Yb O Yb O Yb O O Yb O Yb O O O", "tags": "11111001000011011001110101010110000100111000010100101100000111001011101122211121121121111122211112121112121211111212221211212212111211111211122111111111111111111111", "positions_angstrom": [[6.393, 6.832, 9.984], [3.141, 5.432, 14.717], [1.516, 2.588, 10.754], [0.039, 0.94, 17.384], [7.244, 0.317, 10.255], [4.228, 0.771, 6.348], [3.615, 0.023, 8.703], [10.421, 6.465, 10.498], [8.544, 1.323, 6.464], [1.654, 8.799, 6.969], [7.317, 7.693, 6.446], [6.32, 3.353, 6.501], [7.863, 4.701, 11.319], [7.497, 3.607, 10.14], [10.498, 6.438, 8.89], [6.644, 5.822, 11.25], [9.139, 5.589, 10.916], [3.289, 8.769, 6.799], [4.272, 9.977, 7.318], [6.937, 8.276, 10.372], [3.818, 9.201, 16.54], [8.114, 4.027, 12.754], [1.027, 1.058, 6.18], [6.043, 3.328, 9.467], [3.034, 5.487, 8.365], [5.083, 2.725, 10.64], [7.544, 6.204, 7.088], [10.227, 8.009, 11.021], [8.376, 9.32, 8.329], [4.198, 3.581, 11.741], [10.324, 6.345, 15.058], [3.107, 3.1, 7.475], [0.102, 6.146, 7.31], [7.594, 2.522, 5.916], [7.888, 10.376, 6.049], [2.192, 9.866, 18.612], [9.104, 5.886, 6.781], [1.35, 9.315, 8.51], [0.008, 2.192, 16.375], [9.76, 10.48, 10.262], [3.764, 5.076, 11.098], [2.081, 4.222, 8.01], [1.308, 1.248, 7.785], [0.946, 4.78, 7.002], [2.177, 1.953, 5.402], [0.194, 2.724, 11.637], [8.712, 1.345, 8.109], [6.982, 9.58, 11.284], [7.343, 9.203, 7.049], [6.665, 4.953, 6.508], [8.354, 9.361, 12.245], [1.139, 9.95, 5.922], [5.873, 9.584, 12.411], [4.084, 5.597, 9.582], [8.544, 0.18, 9.233], [5.803, 9.532, 7.44], [6.145, 2.661, 7.979], [0.892, 7.412, 6.66], [7.179, 6.339, 8.667], [6.069, 10.052, 15.158], [1.532, 3.571, 9.425], [9.898, 9.485, 11.541], [2.012, 0.276, 8.897], [4.918, 3.121, 5.664], [2.737, 2.889, 11.817], [10.025, 1.533, 5.82], [1.789, 1.027, 10.289], [2.474, 8.86, 17.335], [5.3, 4.693, 9.056], [3.613, 2.255, 6.174], [4.784, 7.053, 9.735], [1.196, 8.962, 16.337], [2.034, 9.721, 22.75], [9.04, 8.049, 23.88], [0.301, 5.613, 22.272], [0.326, 6.403, 20.202], [9.056, 2.698, 21.63], [5.577, 2.926, 17.677], [9.05, 4.623, 22.777], [10.474, 5.265, 18.437], [5.584, 8.084, 20.135], [7.291, 6.804, 24.008], [2.023, 4.844, 18.372], [7.226, 1.149, 21.464], [5.538, 1.657, 23.454], [7.203, 1.384, 17.662], [7.367, 9.037, 20.549], [6.709, 4.512, 16.755], [2.02, 1.671, 19.732], [5.573, 9.899, 19.056], [3.781, 0.322, 23.287], [7.282, 0.321, 23.298], [5.538, 8.058, 23.873], [8.989, 9.676, 18.728], [3.676, 6.387, 20.346], [0.272, 10.117, 12.693], [0.216, 4.928, 14.346], [3.793, 9.244, 24.59], [8.554, 9.752, 15.574], [9.041, 1.653, 23.47], [0.283, 0.567, 19.421], [7.516, 0.99, 15.801], [3.857, 0.538, 19.491], [3.801, 5.616, 22.27], [0.412, 6.19, 16.588], [2.04, 1.657, 23.452], [7.287, 6.476, 20.345], [2.029, 7.15, 22.073], [7.199, 5.565, 18.422], [3.865, 1.167, 21.452], [8.745, 4.484, 18.965], [5.568, 1.93, 19.622], [2.026, 2.684, 21.62], [5.551, 4.63, 22.767], [4.109, 4.246, 16.852], [0.28, 0.319, 23.297], [5.531, 7.15, 22.067], [3.79, 6.802, 24.011], [4.026, 1.462, 17.578], [0.286, 9.239, 24.598], [3.768, 3.698, 21.226], [7.344, 0.424, 19.54], [7.28, 9.242, 24.598], [9.162, 2.1, 15.322], [2.05, 4.627, 22.768], [0.291, 6.798, 24.017], [7.31, 3.684, 21.285], [7.306, 5.614, 22.27], [0.301, 3.725, 21.158], [4.906, 3.838, 13.14], [2.583, 7.447, 18.183], [5.54, 9.722, 22.738], [3.884, 5.624, 18.481], [0.356, 9.073, 20.295], [4.407, 0.538, 15.8], [9.038, 7.966, 20.141], [5.542, 2.745, 21.652], [2.037, 8.053, 23.878], [5.512, 4.486, 19.067], [5.885, 7.087, 14.387], [0.308, 1.161, 21.494], [9.043, 7.146, 22.072], [9.034, 9.717, 22.752], [2.093, 7.99, 20.198], [3.742, 9.056, 20.509], [9.078, 1.632, 19.784], [1.984, 4.308, 16.117], [2.108, 6.187, 12.999], [5.766, 2.114, 15.633], [1.232, 2.389, 15.317], [9.896, 3.198, 13.435], [7.582, 8.377, 14.221], [5.522, 7.016, 18.394], [5.239, 4.987, 14.861], [0.632, 7.387, 14.127], [4.622, 8.729, 13.8], [8.958, 7.009, 18.294], [8.866, 7.039, 15.277], [1.539, 9.38, 14.093], [2.863, 8.114, 13.015], [9.647, 8.632, 16.936], [1.194, 5.869, 11.205], [3.338, 0.052, 14.27], [0.039, 3.598, 17.182]]}, "structure_after_r2SCAN": {"cell_angstrom": [10.5, 10.5, 30.0], "elements": "Si O Si O O O O Si Si Si O Si Si O O O O O Si O O O Si Si O O Si O O Si Si O Si O O O O O Si O O Si O O O O O Si Si O O O O Si Si O O O O O O Si Si O O O O Si O Si O O O Hf Hf O Hf Hf O Hf Hf O O O O O O O O O Hf Hf Hf O O O O O O O Hf Hf Hf Hf O O O O Hf O O O Hf O O Hf O O O O O Hf O O O O O Hf O O O O Hf O Hf Hf Hf Hf O O O O O Hf O O Yb Yb O O Yb Yb O Yb O Yb O O Yb O Yb O O O", "tags": "11111001000011011001110101010110000100111000010100101100000111001011101122211121121121111122211112121112121211111212221211212212111211111211122111111111111111111111", "positions_angstrom": [[6.382, 6.854, 9.965], [3.346, 5.701, 14.592], [1.471, 2.587, 10.711], [0.178, 1.091, 17.155], [7.261, 0.334, 10.274], [4.228, 0.771, 6.348], [3.615, 0.023, 8.703], [10.427, 6.454, 10.492], [8.544, 1.323, 6.464], [1.654, 8.799, 6.969], [7.317, 7.693, 6.446], [6.32, 3.353, 6.501], [7.835, 4.737, 11.319], [7.459, 3.616, 10.174], [10.498, 6.438, 8.89], [6.615, 5.854, 11.244], [9.107, 5.633, 10.913], [3.289, 8.769, 6.799], [4.272, 9.977, 7.318], [6.921, 8.302, 10.333], [3.918, 9.376, 16.135], [8.107, 4.103, 12.773], [1.027, 1.058, 6.18], [6.025, 3.324, 9.462], [3.034, 5.487, 8.365], [5.015, 2.719, 10.592], [7.544, 6.204, 7.088], [10.316, 8.008, 10.998], [8.376, 9.32, 8.329], [4.146, 3.57, 11.703], [10.54, 6.558, 14.856], [3.107, 3.1, 7.475], [0.102, 6.146, 7.31], [7.594, 2.522, 5.916], [7.888, 10.376, 6.049], [2.375, 10.067, 18.307], [9.104, 5.886, 6.781], [1.35, 9.315, 8.51], [0.153, 2.37, 16.176], [9.806, 10.472, 10.187], [3.765, 5.099, 11.075], [2.081, 4.222, 8.01], [1.308, 1.248, 7.785], [0.946, 4.78, 7.002], [2.177, 1.953, 5.402], [0.104, 2.709, 11.512], [8.712, 1.345, 8.109], [7.008, 9.572, 11.279], [7.343, 9.203, 7.049], [6.665, 4.953, 6.508], [8.433, 9.351, 12.151], [1.139, 9.95, 5.922], [6.017, 9.501, 12.508], [4.097, 5.611, 9.55], [8.544, 0.18, 9.233], [5.803, 9.532, 7.44], [6.145, 2.661, 7.979], [0.892, 7.412, 6.66], [7.179, 6.339, 8.667], [6.162, 10.283, 15.038], [1.521, 3.574, 9.402], [9.965, 9.494, 11.467], [2.012, 0.276, 8.897], [4.918, 3.121, 5.664], [2.662, 2.935, 11.797], [10.025, 1.533, 5.82], [1.803, 1.032, 10.287], [2.623, 9.057, 17.033], [5.31, 4.701, 9.047], [3.613, 2.255, 6.174], [4.777, 7.071, 9.698], [1.316, 9.164, 16.081], [2.153, 9.933, 22.444], [9.159, 8.262, 23.575], [0.42, 5.825, 21.966], [0.45, 6.62, 19.929], [9.169, 2.914, 21.331], [5.717, 3.112, 17.462], [9.168, 4.836, 22.472], [10.621, 5.436, 18.206], [5.704, 8.293, 19.852], [7.409, 7.017, 23.702], [2.178, 5.059, 18.133], [7.345, 1.362, 21.173], [5.657, 1.87, 23.149], [7.325, 1.576, 17.423], [7.485, 9.232, 20.28], [6.87, 4.669, 16.542], [2.143, 1.864, 19.463], [5.697, 10.103, 18.805], [3.9, 0.534, 22.982], [7.401, 0.534, 22.993], [5.656, 8.27, 23.568], [9.096, 9.885, 18.496], [3.808, 6.601, 20.058], [0.307, 10.196, 12.597], [0.395, 5.099, 14.215], [3.911, 9.456, 24.285], [8.652, 9.973, 15.371], [9.159, 1.866, 23.165], [0.41, 0.774, 19.17], [7.614, 1.206, 15.565], [3.983, 0.74, 19.212], [3.919, 5.829, 21.965], [0.583, 6.384, 16.402], [2.158, 1.87, 23.147], [7.409, 6.687, 20.064], [2.148, 7.363, 21.768], [7.345, 5.767, 18.167], [3.978, 1.387, 21.166], [8.876, 4.703, 18.74], [5.678, 2.137, 19.365], [2.15, 2.896, 21.329], [5.67, 4.842, 22.462], [4.25, 4.402, 16.628], [0.398, 0.532, 22.992], [5.65, 7.362, 21.762], [3.909, 7.015, 23.705], [4.176, 1.633, 17.322], [0.405, 9.452, 24.293], [3.883, 3.916, 20.942], [7.472, 0.612, 19.275], [7.398, 9.455, 24.293], [9.298, 2.288, 15.159], [2.168, 4.84, 22.463], [0.41, 7.011, 23.711], [7.428, 3.892, 21.016], [7.424, 5.826, 21.964], [0.423, 3.94, 20.855], [4.867, 3.823, 13.089], [2.765, 7.653, 17.888], [5.658, 9.935, 22.433], [4.039, 5.82, 18.213], [0.502, 9.274, 19.976], [4.513, 0.842, 15.475], [9.154, 8.175, 19.856], [5.658, 2.96, 21.364], [2.155, 8.265, 23.573], [5.655, 4.693, 18.819], [6.096, 7.154, 14.374], [0.43, 1.386, 21.214], [9.162, 7.359, 21.767], [9.153, 9.929, 22.447], [2.24, 8.19, 19.896], [3.864, 9.261, 20.239], [9.202, 1.827, 19.518], [2.121, 4.499, 15.902], [2.362, 6.327, 12.782], [5.908, 2.374, 15.394], [1.384, 2.571, 15.128], [10.006, 3.395, 13.322], [7.663, 8.558, 14.107], [5.662, 7.217, 18.12], [5.427, 5.06, 14.71], [0.9, 7.535, 13.917], [4.704, 8.73, 13.961], [9.071, 7.222, 18.026], [9.099, 7.291, 15.035], [1.725, 9.554, 13.854], [3.081, 8.239, 12.853], [9.781, 8.884, 16.686], [1.17, 5.801, 11.202], [3.471, 0.288, 13.984], [0.194, 3.767, 17.0]]}, "run_times": ["melt and quench of 2 cells with the learned potential PET-MAD, 64 runs (164 atoms): 2,050 to 5,884 s each on 4 vCPUs (AMD EPYC, Intel Xeon).", "r²SCAN relaxation in VASP, 128 runs (164 atoms): 921 to 14,231 s each on 16 vCPUs (AMD EPYC, Intel Xeon).", "HSE06 single point in VASP, 4 runs (164 atoms): 1,206 to 1,840 s each on 16 vCPUs (AMD EPYC)."]}